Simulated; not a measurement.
{"formula": "Sc2NS", "space_group": "P6_3/mmc", "property": "plasma frequency and Fermi velocity", "method": {"name": "r²SCAN", "program": "The DFT code and BoltzTraP2 26.3.1", "known_error": "In our tests on 28 metals, its plasma frequencies missed the measured ones by 13% in the median and were mostly too high, most of all in the magnets Fe and FeSn, at 1.7 and 2.6 times the measured."}, "notes": ["BoltzTraP2 interpolated the bands from 168 irreducible k-points. The sums over the Fermi surface are at 300 K, without spin–orbit coupling. The plasma frequency is Drude's, unscreened. All electrons are taken to have one mean free path λ, which isn't calculated. Correlations that make electrons heavier are left out."], "values": {"plasma_frequency_eV": 3.83, "rms_fermi_velocity_1e5_m_per_s": 4.39, "resistivity_times_mean_free_path_1e-16_ohm_m2": 15.2, "lowest_plasma_frequency_eV": 1.54, "highest_plasma_frequency_eV": 4.56, "resistivity_times_mean_free_path_along_best_axis_1e-16_ohm_m2": 10.8, "resistivity_times_mean_free_path_along_worst_axis_1e-16_ohm_m2": 84.0}, "structure": {"cell": {"a": 3.361, "c": 11.735}, "sites": [["Sc", "4f", "1/3", "2/3", 0.6011], ["N", "2a", 0, 0, 0], ["S", "2c", "1/3", "2/3", 0.25]], "relaxed_in": "r²SCAN", "starting_structure": "a calculated one, made by putting other elements into a structure from the Materials Project or the Crystallography Open Database and relaxing it with the learned potential PET-OMat"}, "ground_state": {"method": "r²SCAN", "program": "dft", "energy_above_hull_meV_per_atom": 36, "magnetic_order": "none"}, "notes_on_the_results": {"notes": ["The plasma frequency is 4.56 eV in the ab plane and 1.54 along c, with a root mean square of 3.83. On their own k-mesh, these sums have 0.42 states per eV and atom at the Fermi level.", "The resistivity times λ is 10.8 × 10⁻¹⁶ Ω m² in the ab plane and 84.0 along c, with a harmonic mean of 15.2."]}, "run_times": {"this_property": ["r²SCAN single point with band energies, 2 runs (8 atoms, 576 k-points): 7 s (bands at 72 k-points) and 8 s (bands at 168 k-points) on 4 vCPUs (AMD EPYC).", "r²SCAN single point with band energies (8 atoms, 576 k-points, bands at 320 k-points): 6 s on 16 vCPUs (AMD EPYC).", "BoltzTraP2, band interpolation and Boltzmann transport, 2 runs (8 atoms, 2 bands): 4 s (72 irreducible k-points) and 5 s (168 irreducible k-points) on 4 vCPUs (AMD EPYC).", "Together these used 3.2 vCPU-minutes."]}}